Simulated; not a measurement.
{"formula": "Hf2CP", "space_group": "R-3m", "property": "orbital make-up of the electronic states", "method": {"name": "r²SCAN, with Löwdin's projections of the states", "program": "our DFT code", "known_error": "In our tests on 61 crystals, our DFT code and VASP agreed within 0.05 eV on a centre and 1 point on a share nine times in ten, but another choice of orbitals often changes a share by 10 to 60% of itself, and typically moves a centre by 0.1 eV, or by 0.3 for an early metal's d and 0.7 for a metal's p."}, "notes": ["Our DFT code projects the states on free atoms' orbitals, made orthogonal by Löwdin's method, and our own script averages over energy, so counts and shares are approximate.", "A shell's centre is the mean energy of the middle 80% of its filled states, over all its element's atoms, and its marks are the means around their 10% and 90% points. Its count includes its share of the bonds, so a formally empty shell has one too.", "Energies are from the Fermi level, and states are counted down to −17 eV. A shell may have gaps between its marks, so its centre is a mean and needn't be a level. Weight in a distant band can pull a mark far out, and the centre too.", "Densities of states are of both spins, and are converged to about 5%, except beside narrow peaks and in dips. Those at the Fermi level are averaged over about 0.1 eV, so beside a steep edge they take in its tail.", "The rest of the states lies in shells that aren't named, such as most elements' outer s, or in no orbital, as between the atoms. Most metals' empty p shells aren't projected on, so their neighbours' counts and shares take in part of that weight.", "These states are calculated without spin–orbit coupling, which would split Hf 5d."], "structure": {"cell": {"a": 3.439, "c": 17.682}, "sites": [["Hf", "6c", 0, 0, 0.2627], ["C", "3a", 0, 0, 0], ["P", "3b", 0, 0, 0.5]], "relaxed_in": "r²SCAN", "starting_structure": "a calculated one from the Alexandria database"}, "values": {"filled_shells": {"Hf 5d": {"electrons_per_atom": 2.9, "centre_eV": null, "lower_mark_eV": null, "upper_mark_eV": -1.1}, "C 2p": {"electrons_per_atom": 3.4, "centre_eV": -3.66, "lower_mark_eV": -5.6, "upper_mark_eV": -2.2}, "P 3p": {"electrons_per_atom": 3.8, "centre_eV": -3.87, "lower_mark_eV": -6.0, "upper_mark_eV": -1.6}}, "states_at_the_fermi_level_per_eV_per_atom": 0.29, "mean_states_per_eV_per_atom_in_ranges_from_the_fermi_level": {"−1.5 to 0 eV": 0.21, "−0.3 to 0 eV": 0.27, "0 to 0.3 eV": 0.3, "0 to 1.5 eV": 0.31}, "shares_at_the_fermi_level_percent": {"Hf 5d": 71, "P 3p": 14, "C 2p": 10, "the rest": 5}, "states_at_the_fermi_level_per_eV_per_atom_of_its_element": {"Hf 5d": 0.41, "C 2p": 0.11, "P 3p": 0.16}}, "ground_state": {"method": "r²SCAN", "program": "our DFT code", "energy_above_hull_meV_per_atom": 62, "magnetic_order": "none"}, "notes_on_the_results": {"notes": ["Part of Hf 5d lies far down, among the s bands, which pull its lower mark down to −10.2 eV, and can pull its centre too, which comes out at −4.16 eV, so neither is given as a value.", "Within 1.5 eV of the Fermi level the density of states, per eV and atom and averaged over about 0.1 eV, is highest (0.39) at +1.15 eV. Within 1.5 eV of the Fermi level it is lowest (0.14) at −1.45 eV.", "The remaining notes are on the crystal's structure and ground state.", "Another structure of this formula, one from Alexandria in space group P6_3/mmc, lies 37 meV per atom below the crystal."]}, "run_times": {"this_property": ["Our DFT code, r²SCAN single point with density of states (4 atoms, 12×12×12 k-mesh, 22×22×22 k-mesh for the density of states): 19 s on 16 vCPUs (Intel Xeon)."]}}